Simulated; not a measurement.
{"formula": "Bi2MgS4", "space_group": "C2/m", "property": "point defect", "of": {"defect": "Bi vacancy", "site": ["Bi", "4i", 0.3532, 0, 0.1367]}, "method": {"name": "HSE06 supercell at one k-point, with the atoms held where r²SCAN left them after a search in PBEsol, and corrected for its size", "program": "VASP 6.6.1, with our DFT code for the band gap and the permittivities, and pydefect 0.10.1 for the correction"}, "notes": ["Only the nearest neighbours are listed, so longer bonds may be left out.", "The remaining notes are on the crystal's structure and ground state.", "Without spin–orbit coupling, the gap in r²SCAN of a compound of Pb, Bi or Po can be far wider than the real one, as it is in PbTe and Bi₂Te₃.", "With spin–orbit coupling a gap in r²SCAN is usually too narrow, so it needn't be nearer the real one than the gap without."], "caution": "Some of these results are doubtful; see the notes after them.", "structure": {"cell": {"a": 12.774, "b": 3.919, "c": 15.033, "beta": 114.83}, "sites": [["Bi", "4i", 0.222, 0, 0.37], ["Bi", "4i", 0.3532, 0, 0.1367], ["Mg", "2a", 0, 0, 0], ["Mg", "2c", 0, 0, 0.5], ["S", "4i", 0.0099, 0, 0.1717], ["S", "4i", 0.1659, 0, 0.6766], ["S", "4i", 0.3441, 0, 0.9605], ["S", "4i", 0.3936, 0, 0.5476]], "relaxed_in": "r²SCAN", "starting_structure": "a calculated one from the Open Quantum Materials Database"}, "values": {"host_band_gap_eV": 2.33, "stable_charges": [1, -1, -3], "transition_levels": [{"charges": "+1/-1", "above_valence_band_eV": 0.92, "below_conduction_band_eV": 1.41}, {"charges": "-1/-3", "above_valence_band_eV": 1.07, "below_conduction_band_eV": 1.26}]}, "ground_state": {"method": "r²SCAN", "program": "our DFT code", "energy_above_hull_meV_per_atom": 0, "magnetic_order": "none"}, "notes_on_the_results": {"notes": ["Charges from +1 to −3 were calculated, in a supercell of 70 atoms whose images lie 11.7 Å apart. There, at one mean-value k-point, away from Γ, VASP relaxed 31 defect structures with PBEsol, and then, with r²SCAN, the best at each charge that the defect held. A relaxation stops, often at its first step in the second functional, once it is predicted to gain under 4 meV more in the first or 8 meV in the second, and that gain is counted. One that runs out of steps may have up to 50 meV left. The size correction (after Kumagai and Oba) uses a static permittivity taken as 22 to 59 by axis. In our DFT code's perturbation theory with r²SCAN a polar vibration is too near zero in frequency to fix the permittivity, and that vibration is taken as real and very soft. Of two sites it is on the one that is lowest at a charge of −3, by 0.05 eV in PBEsol. Its other charges were started only there, and on another site its levels may differ.", "VASP then ran HSE06 on six of the defect's structures and on the perfect cell, with the atoms held. Those are the states that were stable in r²SCAN or might become so, and the hybrid hasn't tested any other charge. The valence-band top is the perfect cell's highest level, moved by r²SCAN's step from its k-point to the true top, and the gap of 2.3 eV is HSE06's by our DFT code. These values leave out spin–orbit coupling, which narrows the ground state's gap by 0.53 eV.", "As the Fermi level rises through the gap, the defect's charge goes from +1 to −1, then −3. (+1/−1) lies 0.92 eV above the valence-band top and 1.41 eV below the conduction-band bottom. It takes more than one electron at once (negative U), and there the charge 0 lies 0.62 eV higher. (−1/−3) lies 1.07 eV above the valence-band top and 1.26 eV below the conduction-band bottom. It takes more than one electron at once (negative U), and there the charge −2 lies 0.50 eV higher.", "Counting from the valence-band top, the study from r²SCAN's energies, in the same gap, has (+1/−1) at 0.85 eV; (−1/−3) at 0.95 eV.", "At a charge of −3, its 5 nearest S (at first 2.60 to 3.04 Å away) move about 0.1 Å outwards. At a charge of −1, one S atom nearby moves 1.2 Å towards the site, and then has 1 S at 2.10 Å and 1 Mg at 2.55 Å. At a charge of +1, one S atom nearby moves 2.3 Å, into the empty site, and then has 2 S at 2.08 Å.", "At a charge of +1 at least one starting structure didn't settle, or rearranged the whole cell, and is left out. At a charge of −1 or above, the vacancy's holes can bond the anions around it in many ways. So further starting structures brought those anions together, or moved one towards the empty site. The most promising new structures, if any, were also relaxed in r²SCAN, and count where it finds them clearly lower. A still lower one isn't ruled out."], "on_the_method": {"known_error": "This sort of defect wasn't checked systematically, but donors' levels deeper than 0.1 eV were 0.3 eV from measured ones on average, and anion vacancies' 0.5 eV."}}, "run_times": {"this_property": ["Our DFT code, r²SCAN single point (14 atoms, 36 k-points): 9 s on 4 vCPUs (AMD EPYC).", "Our DFT code, r²SCAN single point (14 atoms, 144 k-points): 7 s on 16 vCPUs (AMD EPYC).", "Our DFT code, HSE06 single point with band energies (14 atoms, 36 k-points, bands at 6 k-points): 2.5 min on 16 vCPUs (AMD EPYC).", "Our DFT code, r²SCAN single point with band energies (14 atoms, 64 k-points, bands at 4 k-points): 16 s on 4 vCPUs (AMD EPYC).", "Our DFT code, r²SCAN DFPT Γ-point phonons, permittivity and Born charges with their ground state (14 atoms, 54 k-points, further k-points of its own for the field's response): 65 s on 16 vCPUs (AMD EPYC).", "Our DFT code, r²SCAN DFPT Γ-point phonons with their ground state (14 atoms, 225 k-points): 88 s on 16 vCPUs (AMD EPYC).", "pydefect, finite-size charge corrections, 43 runs: 2 to 8 s each on 4 vCPUs, summing to 1.9 min.", "Its runs, timed or not, include those on the perfect crystal, and the semilocal search for the defect's structures."]}}